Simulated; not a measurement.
{"compound": "In3(C2H6Sb)3(Me)6", "formula": "C12H36In3Sb3", "g_per_mol": 890.2, "ligands_with_charges_guessed_from_their_bond_lengths": {"C2H6Sb": "[CH3][Sb-][CH3], bound by 1 Sb to 2 metal atoms", "Me": "[CH3-], bound by 1 C"}, "crystal": "The start is a measured structure (at 123 K, Kuczkowski et al., 2004, doi:10.1021/om049746m; COD 4062901). As it's used here, it's in P2_1/c and is made of molecules, with 4 C12H36In3Sb3 in a primitive cell.", "method": "Plane-wave PAW DFT in VASP 6.6.1, at 520 eV, without spin–orbit coupling. rev-vdW-DF2 relaxed the crystal, with its cell and in its starting symmetry unless a mode at Γ proved clearly unstable, and the free molecule. r²SCAN-D4, r²SCAN+rVV10 and, in all but the dearest crystals, PBE0-D4 are single points on those structures. The compound is taken to stay this crystal and to evaporate whole: melting, other crystal forms, the loss of a ligand and decomposition weren't calculated, so a value doesn't show that it can be sublimed. Each molecule is in a cube that keeps it over 9 Å from its images, with a dipole correction. The crystal's k-mesh is 2×2×1 for its energies, in a primitive cell of 10.3×13.5×17.8 Å, and repeats over at least 10.5 Å for its relaxation. PBE0's exact exchange is cut off at 7 Å in both phases. No other size of molecule was tried in the vapour. Every method shares rev-vdW-DF2's harmonic vibrations. The crystal has no thermal expansion or disorder, which overstates the entropy of sublimation and the pressure. The gas is ideal, with one conformer and any mirror image. Above its melting point the real pressure is the liquid's, which is lower. The vibrations come from finite differences, of 0.007 Å in the gas and 0.015 Å in the crystal, in a cell of 216 atoms at one k-point, with Phonopy and no dipole–dipole correction. Imaginary modes count as real, and none as under 8 cm⁻¹. By our own approximation, each group that can turn has a weak further spring, so that its entropy tends to a free rotor's and doesn't grow without limit.", "known_errors": ["In a check against measurements, rev-vdW-DF2 met our marks for enthalpies and temperatures, but missed our mark for changes between like compounds. They're mostly halides, carbonyls, cyclopentadienyls and β-diketonates, with no amide or alkoxide. Some vibrations, single points and gases' shapes were redone after its first scores.", "On 69 measured crystals the enthalpy's mean error was 13% in rev-vdW-DF2, 13% in r²SCAN-D4, 19% in r²SCAN+rVV10 and 11% in PBE0-D4, with biases of +8%, +3%, +17% and +3%. Part of that is the measurements', as two of one compound differ by 13% on average, in the 39 that have several. In rev-vdW-DF2 the change between 92 like pairs was off by 14 kJ/mol (81% of its mean size), with the right sign in 40 of the 53 changes of 10 kJ/mol or more.", "On 29, the kelvins at which a measured pressure is reached were off by 8%, 12%, 8% and 12%, in that order of methods, and the pressures by a mean 1.0, 1.6, 1.0 and 1.7 powers of ten. For the 16 metal-organics, hypothetical packings included, log10 of the calculated pressure over the measured one averaged +1.2, +1.9, +0.1 and +2.4, and 9 M(acac)3's entropies of sublimation were 12 to 20% too high, which r²SCAN+rVV10's high enthalpies offset.", "Hypothetical packings were off by 24% in 25 enthalpies and 15% in 6 temperatures, in rev-vdW-DF2. The worst temperature, ZrBr4's, was off by -44%.", "A second DFT program, our DFT code, repeated 44 early crystals' static energies on the same structures. It differed by a mean 1.5% in r²SCAN+rVV10, but was always lower in rev-vdW-DF2: by 4 to 7% for compounds with carbon, and by up to 18% for halides.", "In small crystals, 680 eV (six tested) or finer grids (five) moved the static energies by 0.6% at most. Another 3 Å on the least vacuum and the mesh's least repeat (eleven) moved them by up to 0.3%, or 2% in SbI3. A larger cell for the vibrations moved six crystals' entropies by up to 1.6%, and their lowest optical modes by up to 7%, but in 39 whose first cell had forces of over 0.04 eV/Å it moved the entropy by up to 6%, and in 17 of those a low mode by 10 to 58%. ", "For a random 30 early molecules of over 35 atoms, a longer search of the gas's shapes, from another seed, gained at most 0.6 kJ/mol (0.3% of the static energy). "], "spin": {"net_unpaired_electrons": "0", "about": "No other spin of the crystal's own molecule was calculated. The monomer's spin was chosen separately."}, "sublimation": [{"change": "In3(C2H6Sb)3(Me)6, crystal → In3(C2H6Sb)3(Me)6, gas", "static_energy_kJ_per_mol": {"rev-vdW-DF2": 153.8, "r²SCAN-D4": 145.8, "r²SCAN+rVV10": 165.1, "PBE0-D4": 148.0, "range": "19.3 kJ/mol, 13% of their mean size"}, "enthalpy_at_298_K_kJ_per_mol": {"rev-vdW-DF2": 150.0, "r²SCAN-D4": 142.0, "r²SCAN+rVV10": 161.2, "PBE0-D4": 144.2, "range": "19.2 kJ/mol, 13% of their mean size"}, "entropy_at_298_K_and_1_bar_J_per_mol_K": 340, "zero_point_change_kJ_per_mol": -7.0}, {"change": "1/3 In3(C2H6Sb)3(Me)6, crystal → InC4H12Sb (the monomer), gas", "static_energy_kJ_per_mol": {"rev-vdW-DF2": 132.3, "r²SCAN-D4": 136.0, "r²SCAN+rVV10": 144.7, "PBE0-D4": 145.0, "range": "12.7 kJ/mol, 9% of their mean size"}, "enthalpy_at_298_K_kJ_per_mol": {"rev-vdW-DF2": 125.2, "r²SCAN-D4": 128.9, "r²SCAN+rVV10": 137.6, "PBE0-D4": 137.9, "range": "12.7 kJ/mol, 10% of their mean size"}, "entropy_at_298_K_and_1_bar_J_per_mol_K": 234, "zero_point_change_kJ_per_mol": -5.9}], "vapour_pressure_over_the_crystal": {"°C": [25, 50, 100, 150], "log10_Pa": {"r²SCAN-D4": [-2.1, -0.2, 2.9, 5.2], "r²SCAN+rVV10": [-5.5, -3.3, 0.2, 2.8], "PBE0-D4": [-2.5, -0.5, 2.6, 4.9]}, "K_at_which_it_is_133_Pa_(1_Torr)": {"rev-vdW-DF2": 380, "r²SCAN-D4": 360, "r²SCAN+rVV10": 409, "PBE0-D4": 365, "range": "49 K, 13% of their mean size"}, "share_of_the_molecules_there": {"In3(C2H6Sb)3(Me)6": {"rev-vdW-DF2": 0.99, "r²SCAN-D4": 1.0, "r²SCAN+rVV10": 1.0, "PBE0-D4": 1.0}, "InC4H12Sb (the monomer)": {"rev-vdW-DF2": 0.0071, "r²SCAN-D4": 0.00022, "r²SCAN+rVV10": 0.0029, "PBE0-D4": 2.2e-05}}}, "parts_of_the_first_static_energy_kJ_per_mol": {"parting_the_rigid_molecules_in_rev-vdW-DF2": 178.3, "their_relaxing_in_the_gas_in_rev-vdW-DF2": -24.5, "the_D4_term_of_r²SCAN-D4": 97.5, "the_D4_term_of_PBE0-D4": 178.6}, "in_rev-vdW-DF2": {"mean_bonds_Å": {"measured": {"In–C": 2.18, "In–Sb": 2.852}, "relaxed_crystal": {"In–C": 2.202, "In–Sb": 2.898}, "gas": {"In–C": 2.191, "In–Sb": 2.906}}, "crystal": {"density_g_per_cm3": 2.435, "short_contacts_between_molecules_Å": {"Sb···C": 3.73, "Sb···H": 3.23, "C···H": 2.72, "In···C": 3.92}, "lowest_optical_modes_at_Γ_cm-1": "1 12 18 18 24 25 25 26 27 28 30 32", "space_group": "P2_1/c", "hall_symbol": "-P 2ybc", "cell_Å_and_degrees": [13.501, 10.278, 20.285, 90.0, 120.38, 90.0], "fractional_sites": "Sb 0.8240 0.9808 0.7975; Sb 0.8384 0.9647 0.5792; Sb 0.5835 0.7242 0.6040; In 0.9171 0.1171 0.7162; In 0.6532 0.7809 0.7611; In 0.6386 0.7983 0.4880; C 0.1057 0.1368 0.7832; C 0.8152 0.2961 0.6766; C 0.7429 0.6108 0.8326; C 0.5037 0.8731 0.7580; C 0.7196 0.6289 0.4675; C 0.4871 0.9023 0.3988; C 0.9736 0.9229 0.9057; C 0.7615 0.1349 0.8411; C 0.8740 0.0993 0.5103; C 0.9756 0.8310 0.5981; C 0.5821 0.5116 0.6010; C 0.3977 0.7525 0.5455; H 0.1464 0.0890 0.7545; H 0.1408 0.0949 0.8407; H 0.1252 0.2420 0.7883; H 0.7237 0.2723 0.6407; H 0.8423 0.3552 0.6432; H 0.8275 0.3537 0.7259; H 0.8353 0.6318 0.8678; H 0.7304 0.5243 0.7972; H 0.7078 0.5905 0.8701; H 0.4289 0.8709 0.6998; H 0.5234 0.9750 0.7769; H 0.4828 0.8203 0.7966; H 0.7649 0.5691 0.5194; H 0.7816 0.6630 0.4512; H 0.6537 0.5695 0.4208; H 0.4497 0.9645 0.4249; H 0.4226 0.8300 0.3619; H 0.5103 0.9624 0.3637; H 0.0156 0.8410 0.8948; H 0.9463 0.8930 0.9461; H 0.0339 0.0050 0.9296; H 0.6733 0.1593 0.7966; H 0.8161 0.2216 0.8560; H 0.7619 0.0970 0.8920; H 0.8316 0.1928 0.5053; H 0.8436 0.0579 0.4533; H 0.9676 0.1128 0.5401; H 0.9741 0.7465 0.6307; H 0.0581 0.8823 0.6301; H 0.9623 0.7991 0.5425; H 0.6480 0.4783 0.5885; H 0.4967 0.4792 0.5562; H 0.6010 0.4733 0.6567; H 0.3797 0.8570 0.5341; H 0.3650 0.7181 0.5822; H 0.3570 0.6984 0.4914"}, "gas": {"In3(C2H6Sb)3(Me)6": {"search": "The learned potential OrbMol-v2 relaxed 24 shaken starts, with any groups turned, and no other isomer tried. DFT relaxed the shape that it has in the crystal's start, and the potential's lowest. The second ended lower, by 4.1 kJ/mol. It was then relaxed again from a more symmetric shape nearby, which gained under 0.3 kJ/mol, if anything. They tied, so the one with more exact symmetry is kept, or else the lower.", "ligand_atoms_at_bonding_distance": "In has 2 C and 2 Sb (×3)", "dipole_D": 0.39, "symmetry_within_0.3_Å": {"symmetry_number": 2, "is_chiral": true}, "lowest_modes_cm-1": "10i 16 20 29 30 35 37 44 55 55 57 62", "structure_Å": "Sb -0.515 -1.813 1.688; Sb 1.658 -0.374 -1.635; Sb -1.185 2.037 0.087; In 2.255 -1.841 0.792; In -2.820 -0.149 1.061; In 0.655 2.308 -2.149; C 2.678 -3.904 0.175; C 3.443 -0.639 2.184; C -3.937 -1.101 -0.563; C -3.642 0.508 2.986; C -0.441 2.206 -4.041; C 2.145 3.795 -1.546; C -1.190 -3.873 1.430; C -0.426 -1.819 3.869; C 3.121 -0.927 -3.161; C 0.030 -1.598 -2.425; C -2.275 3.907 0.386; C 0.166 2.285 1.786; H 1.891 -4.271 -0.499; H 2.722 -4.558 1.058; H 3.645 -3.947 -0.345; H 3.076 0.396 2.216; H 4.494 -0.632 1.862; H 3.386 -1.069 3.193; H -3.307 -1.211 -1.457; H -4.812 -0.487 -0.820; H -4.284 -2.095 -0.247; H -4.401 1.287 2.822; H -2.845 0.914 3.624; H -4.113 -0.340 3.502; H 0.260 2.062 -4.875; H -0.996 3.140 -4.203; H -1.152 1.368 -4.022; H 2.548 3.546 -0.554; H 1.686 4.793 -1.507; H 2.971 3.813 -2.271; H -1.353 -4.059 0.360; H -2.131 -4.019 1.976; H -0.422 -4.558 1.810; H -0.041 -0.849 4.209; H 0.246 -2.619 4.205; H -1.434 -1.976 4.275; H 4.062 -0.397 -2.969; H 2.733 -0.648 -4.149; H 3.291 -2.011 -3.115; H -0.861 -1.457 -1.797; H 0.328 -2.654 -2.411; H -0.196 -1.284 -3.453; H -2.759 3.884 1.371; H -3.035 4.013 -0.398; H -1.569 4.746 0.333; H -0.420 2.330 2.713; H 0.743 3.210 1.660; H 0.853 1.428 1.824"}, "InC4H12Sb (the monomer)": {"search": "The learned potential OrbMol-v2 relaxed 32 shaken starts, with its groups turned and its ligands swung about the metal. DFT relaxed the shape that it has in the crystal's start, and the potential's lowest. They ended within 0.3 kJ/mol.", "net_unpaired_electrons": 0, "ligand_atoms_at_bonding_distance": "In has 2 C and 1 Sb", "dipole_D": 0.61, "symmetry_within_0.3_Å": {"symmetry_number": 1}, "lowest_modes_cm-1": "18i 15 19 49 63 103 105 111 123 124 155 161", "structure_Å": "Sb -0.240 0.074 -1.468; In 0.484 -0.143 1.257; C 0.295 -2.047 2.328; C 1.342 1.557 2.344; C -2.109 -1.073 -1.238; C -1.210 2.040 -1.230; H -0.512 -2.662 1.909; H 0.107 -1.868 3.395; H 1.242 -2.600 2.229; H 1.107 2.511 1.854; H 2.435 1.437 2.377; H 0.966 1.572 3.377; H -1.863 -2.122 -1.028; H -2.665 -1.015 -2.183; H -2.725 -0.668 -0.425; H -1.717 2.285 -2.172; H -0.442 2.797 -1.026; H -1.941 2.025 -0.413"}}}, "doubts": ["Some of these results are doubtful; see the notes after them."], "notes_on_the_results": {"doubts": ["Free In3(C2H6Sb)3(Me)6 has 1 mode under 15 cm⁻¹ in size. Unless it's only a group's turning, such a mode swings too far in the harmonic model, and each may overstate the pressure two to four times."]}, "run_times": ["r²SCAN single point on a molecule, to choose its spin, in VASP, 2 runs (18 to 54 atoms): 50 to 98 s each on 16 vCPUs (AMD EPYC).", "rev-vdW-DF2 relaxation of a crystal and its cell in VASP (216 atoms): 1,645 s on 32 vCPUs (AMD EPYC).", "rev-vdW-DF2 force constants of a crystal by finite differences in VASP, 9 runs (216 atoms): 2,086 to 3,494 s each on 32 vCPUs (AMD EPYC, Intel Xeon).", "phonons and free energies from the force constants, in Phonopy (216 atoms): 8 s on 4 vCPUs (Intel Xeon).", "single points on a crystal, up to r²SCAN+rVV10, in VASP (216 atoms): 828 s on 32 vCPUs (AMD EPYC).", "single points on a crystal, up to PBE0, in VASP (216 atoms): 3,484 s on 32 vCPUs (AMD EPYC).", "rev-vdW-DF2 single point on a molecule in its crystal's shape, in VASP (54 atoms): 179 s on 16 vCPUs (AMD EPYC).", "a search of a molecule's shapes, with the learned potential OrbMol-v2, 2 runs (18 to 54 atoms): 31 to 124 s each on 8 vCPUs (AMD EPYC).", "rev-vdW-DF2 relaxation of a molecule in VASP, 5 runs (18 to 54 atoms): 351 to 2,091 s each on 16 vCPUs (AMD EPYC).", "rev-vdW-DF2 force constants of a molecule by finite differences in VASP, 7 runs (18 to 54 atoms): 1,226 to 3,075 s each on 16 vCPUs (AMD EPYC, Intel Xeon).", "single points on a molecule, up to r²SCAN+rVV10, in VASP, 2 runs (18 to 54 atoms): 176 to 552 s each on 16 vCPUs (AMD EPYC, Intel Xeon).", "single points on a molecule, up to PBE0, in VASP, 2 runs (18 to 54 atoms): 88 to 689 s each on 16 vCPUs (AMD EPYC, Intel Xeon)."]}